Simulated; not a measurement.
{"formula": "TiN", "space_group": "Fm-3m", "property": "the optical frequencies, with the atoms that move in each", "method": {"name": "lattice dynamics at Γ, starting from the crystal as relaxed in PBE", "program": "our DFT code", "run_in": "PBE", "as_run": ["Our DFT code calculated the vibrations at Γ by perturbation theory in PBE, for the relaxed crystal."], "in_general": "The harmonic frequencies at the zone centre of the primitive cell are calculated in the ground state's own method and magnetic order, for a metal or an insulator. They leave out the longitudinal shift, anharmonicity and the rest of the zone, so they can't show that a crystal is stable. Against 15 or more crystals' measurements, r²SCAN's and HSE06's highest frequency was typically 2 or 3% off, more if soft. Our DFT code gives the force constants, or VASP the forces on displaced atoms, from which our own scripts take them. The scripts impose the crystal's symmetry and the acoustic sum rule, and find the modes."}, "notes": ["Our DFT code calculated the vibrations at Γ by perturbation theory in PBE, for the relaxed crystal."], "values": {"lowest_optical_vibration_at_Γ_in_cm⁻¹": 506, "highest_vibration_at_Γ_without_the_longitudinal_shift_in_cm⁻¹": 506}, "structure": {"cell": {"a": 4.247}, "sites": [["Ti", "4a", 0, 0, 0], ["N", "4b", 0.5, 0.5, 0.5]], "relaxed_in": "PBE", "starting_structure": "a measured one from the Crystallography Open Database"}, "notes_on_the_results": {"notes": ["Optical vibrations at Γ in cm⁻¹: 506 (×3). Its kinetic energy is 77% N and 23% Ti.", "Each element's frequency in cm⁻¹, if one of its atoms moved in every primitive cell, all in step, with the other atoms held, as a root mean square over sites and directions: Ti 241 and N 445. That leaves out the forces between an atom and its own copies, the nearest 3.0 Å away, so an atom that moved alone could be far faster. The root mean square of all the frequencies at Γ, with the three acoustic ones as zero, is 358 cm⁻¹."]}, "run_times": {"this_calculation": ["Our DFT code, PBE DFPT Γ-point phonons with their ground state (2 atoms, 22×22×22 k-mesh): 16 s on 4 vCPUs (Intel Xeon)."]}}